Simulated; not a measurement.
{"material": "amorphous Si₀.₈Ti₀.₂O₂ on Ge", "family": "amorphous insulators on silicon, germanium and other cubic channels", "design": {"channel": "Ge", "host": "Si", "guest": "Ti", "share": 0.2, "nitrogen": 0}, "what": "one cell of amorphous Si₀.₈Ti₀.₂O₂", "formula": "Ti8O80Si32", "method": "Quenched from the melt with the learned potential PET-MAD, which also gave the vibrations, and relaxed with its cell in r²SCAN (our DFT code). The gap with vibrations is from one snapshot, so its difference from the gap at rest is noisy. A gap is at Γ. It passes over one filled level for every 20 anions, and up to as many empty ones that are spread over fewer than ten atoms. The optical permittivity is from r²SCAN in VASP.", "check_against_measurements": {"summary": "This method failed its check, against internal photoemission from one group on 12 channels and photoemission from seven groups on silicon. Between channels, a change in the insulator's conduction edge over the channel's valence edge was 0.68 eV off (root mean square), where 0.5 was allowed and predicting no change gives 0.70. A change of insulator was 0.69 eV off for electrons, against 0.64, and 0.87 for holes, against 0.92. Without silica, both were about twice as far off as predicting no change. Against internal photoemission, the conduction edges of insulators other than silica lay 0.5 eV too low on silicon, on average, and 0.5 eV too high on germanium. Barriers for holes were 0.7 eV too high on average, and Al₂O₃'s and HfO₂'s on silicon 0.9 to 2.3 eV too high. Nine of the alloy channels weren't compared, SiGe among them. The channel's gap, which the barrier for electrons subtracts, is unchecked, as are the density, the permittivity and the bonds.", "properties": {}}, "caveats": ["By our own rule, a cell is partly crystallised if its cations' strongest Bragg peak is over half a perfect crystal's. Glassy ones have 0.15 to 0.4 of it, and some lie between.", "The hybrid's gaps of these glasses can miss those of real films by about 2 eV either way. Silica's is 9.9 eV against a measured 8.9 (Afanas'ev and Stesmans, 2000)."], "quench_ps": 13.8, "partly_crystallised": false, "density_g_cm3": 2.349, "optical_permittivity_zz": 2.418, "gap_ev": {"r2scan": 4.529, "hse06": 5.87, "dielectric_dependent_pbe0": 8.428, "dielectric_dependent_pbe0_with_vibrations": 7.911}, "cations": {"Si": {"anions_around": 4.0, "median_bond_angstrom": 1.619}, "Ti": {"anions_around": 4.375, "median_bond_angstrom": 1.823}}, "largest_force_left_ev_angstrom": 0.045, "structure_from_learned_potential": {"lattice_angstrom": [[12.155, 0.0, 0.0], [0.0, 12.155, 0.0], [0.0, 0.0, 12.155]], "sites_fractional": [["O", 0.015, 0.1657, 0.1156], ["Si", 0.231, 0.3261, 0.9823], ["Ti", 0.4183, 0.0684, 0.1036], ["Si", 0.44, 0.8458, 0.7043], ["O", 0.3329, 0.9642, 0.0292], ["O", 0.1128, 0.082, 0.935], ["O", 0.219, 0.6223, 0.5755], ["O", 0.7642, 0.8646, 0.6007], ["O", 0.272, 0.4449, 0.4398], ["Si", 0.0779, 0.8765, 0.2103], ["O", 0.7307, 0.4224, 0.0763], ["Si", 0.9711, 0.5011, 0.2855], ["O", 0.2275, 0.1471, 0.7647], ["O", 0.5924, 0.2889, 0.9035], ["Ti", 0.7136, 0.2978, 0.9928], ["Si", 0.7508, 0.8082, 0.4784], ["O", 0.7094, 0.965, 0.9915], ["Si", 0.1771, 0.6491, 0.228], ["O", 0.1431, 0.7614, 0.715], ["Si", 0.4021, 0.0052, 0.5183], ["O", 0.2763, 0.4487, 0.9544], ["O", 0.1073, 0.5768, 0.9392], ["O", 0.6045, 0.4962, 0.4363], ["O", 0.9702, 0.8781, 0.6588], ["O", 0.1553, 0.9213, 0.3083], ["O", 0.7805, 0.6341, 0.0506], ["Ti", 0.6819, 0.0404, 0.117], ["O", 0.4204, 0.4268, 0.1816], ["Ti", 0.4305, 0.2743, 0.1951], ["O", 0.3432, 0.0931, 0.5959], ["O", 0.4623, 0.9153, 0.5942], ["O", 0.4281, 0.6421, 0.4909], ["Si", 0.7301, 0.5075, 0.6719], ["O", 0.1012, 0.1967, 0.336], ["O", 0.7129, 0.7249, 0.8666], ["O", 0.1233, 0.8327, 0.5096], ["O", 0.1278, 0.7592, 0.1718], ["O", 0.8161, 0.9387, 0.8019], ["Si", 0.8674, 0.9615, 0.3096], ["Ti", 0.0814, 0.2648, 0.2041], ["O", 0.8562, 0.5321, 0.2247], ["O", 0.3587, 0.7421, 0.6912], ["O", 0.2219, 0.6751, 0.351], ["Si", 0.5029, 0.2003, 0.409], ["Si", 0.6107, 0.6927, 0.79], ["O", 0.9794, 0.4344, 0.8222], ["Si", 0.0347, 0.127, 0.4289], ["Si", 0.8227, 0.5163, 0.0968], ["Ti", 0.5481, 0.633, 0.4087], ["O", 0.4894, 0.2124, 0.0749], ["O", 0.8306, 0.5353, 0.5899], ["O", 0.3319, 0.2445, 0.9538], ["O", 0.4864, 0.0522, 0.9373], ["Si", 0.8512, 0.937, 0.6737], ["O", 0.0186, 0.161, 0.754], ["O", 0.5401, 0.2243, 0.2842], ["Si", 0.2439, 0.6762, 0.6939], ["Si", 0.827, 0.9392, 0.9342], ["O", 0.6563, 0.4092, 0.6246], ["O", 0.6322, 0.7541, 0.448], ["O", 0.8607, 0.0661, 0.6377], ["O", 0.7893, 0.0081, 0.2129], ["Si", 0.1208, 0.1717, 0.8375], ["Si", 0.4436, 0.6837, 0.9623], ["O", 0.4903, 0.0718, 0.4419], ["Si", 0.4165, 0.9332, 0.9295], ["Si", 0.9347, 0.1773, 0.6515], ["O", 0.448, 0.412, 0.5586], ["O", 0.3117, 0.6673, 0.9459], ["O", 0.8363, 0.708, 0.4568], ["O", 0.6541, 0.6147, 0.6915], ["O", 0.774, 0.4588, 0.7872], ["O", 0.9531, 0.8713, 0.2592], ["O", 0.998, 0.6709, 0.5853], ["O", 0.934, 0.4841, 0.0284], ["Si", 0.1774, 0.9314, 0.4383], ["Si", 0.9067, 0.6099, 0.5107], ["O", 0.8692, 0.8199, 0.9763], ["O", 0.0789, 0.9586, 0.1067], ["O", 0.5402, 0.0062, 0.1607], ["O", 0.2825, 0.5958, 0.1659], ["O", 0.3851, 0.9223, 0.8006], ["Si", 0.2352, 0.5652, 0.9063], ["O", 0.3095, 0.939, 0.4502], ["Si", 0.3209, 0.1891, 0.6827], ["Si", 0.0563, 0.7867, 0.6159], ["O", 0.1925, 0.3172, 0.1111], ["Si", 0.3399, 0.3527, 0.5071], ["O", 0.8329, 0.2887, 0.9034], ["Si", 0.0291, 0.0585, 0.0356], ["O", 0.2452, 0.5709, 0.774], ["O", 0.4311, 0.2126, 0.7547], ["O", 0.8702, 0.2891, 0.6876], ["O", 0.3415, 0.1502, 0.2023], ["Si", 0.4124, 0.5599, 0.1743], ["O", 0.713, 0.181, 0.0812], ["O", 0.2784, 0.2942, 0.6099], ["Si", 0.8676, 0.3634, 0.7987], ["O", 0.9352, 0.0603, 0.3688], ["O", 0.4711, 0.8153, 0.9658], ["O", 0.4738, 0.616, 0.2794], ["O", 0.3814, 0.2611, 0.4174], ["Ti", 0.4689, 0.2064, 0.9006], ["O", 0.7844, 0.9051, 0.395], ["O", 0.5888, 0.2696, 0.4833], ["Si", 0.5757, 0.397, 0.5226], ["O", 0.959, 0.5324, 0.415], ["O", 0.1317, 0.2904, 0.8994], ["Si", 0.9855, 0.5313, 0.9144], ["O", 0.9889, 0.2003, 0.5312], ["O", 0.4759, 0.6144, 0.0703], ["O", 0.5151, 0.6326, 0.8615], ["Ti", 0.2908, 0.5943, 0.4544], ["O", 0.5605, 0.8037, 0.7389], ["O", 0.9933, 0.3724, 0.2564], ["Si", 0.8181, 0.7023, 0.9428], ["O", 0.9125, 0.0296, 0.9798], ["O", 0.1212, 0.0426, 0.4845], ["O", 0.0762, 0.564, 0.2343], ["O", 0.911, 0.6349, 0.8755]]}, "structure_after_r2scan": {"lattice_angstrom": [[12.329, -0.378, 0.026], [-0.378, 11.996, -0.042], [0.026, -0.042, 12.256]], "sites_fractional": [["O", 0.0124, 0.1619, 0.12], ["Si", 0.2365, 0.338, 0.985], ["Ti", 0.4335, 0.0576, 0.1006], ["Si", 0.4496, 0.8423, 0.6943], ["O", 0.3481, 0.9514, 0.0209], ["O", 0.1114, 0.0797, 0.9405], ["O", 0.2064, 0.6247, 0.5736], ["O", 0.7659, 0.8606, 0.6004], ["O", 0.2641, 0.4348, 0.4611], ["Si", 0.078, 0.8766, 0.2148], ["O", 0.7366, 0.4154, 0.0802], ["Si", 0.9651, 0.5005, 0.2844], ["O", 0.2325, 0.118, 0.7709], ["O", 0.605, 0.2923, 0.9028], ["Ti", 0.7227, 0.2912, 0.995], ["Si", 0.7499, 0.8044, 0.4786], ["O", 0.7093, 0.9585, 0.99], ["Si", 0.1775, 0.6497, 0.2318], ["O", 0.1418, 0.7736, 0.7051], ["Si", 0.4049, 0.0037, 0.5191], ["O", 0.2662, 0.4665, 0.9535], ["O", 0.1061, 0.5988, 0.9439], ["O", 0.5947, 0.4983, 0.4452], ["O", 0.9685, 0.8794, 0.6634], ["O", 0.1593, 0.9309, 0.3069], ["O", 0.7767, 0.63, 0.045], ["Ti", 0.6938, 0.0307, 0.1194], ["O", 0.4048, 0.4319, 0.1676], ["Ti", 0.4154, 0.2766, 0.1632], ["O", 0.3671, 0.0915, 0.6085], ["O", 0.4717, 0.9131, 0.584], ["O", 0.4203, 0.6345, 0.4958], ["Si", 0.7289, 0.4952, 0.6719], ["O", 0.1023, 0.2129, 0.3338], ["O", 0.7118, 0.7191, 0.861], ["O", 0.1054, 0.8415, 0.5015], ["O", 0.1267, 0.7592, 0.1804], ["O", 0.8142, 0.9393, 0.8004], ["Si", 0.8739, 0.9578, 0.3113], ["Ti", 0.0722, 0.2733, 0.2026], ["O", 0.8584, 0.5416, 0.2223], ["O", 0.3535, 0.7463, 0.6835], ["O", 0.2242, 0.6708, 0.3538], ["Si", 0.4791, 0.205, 0.4005], ["Si", 0.609, 0.6827, 0.7855], ["O", 0.9857, 0.4411, 0.8287], ["Si", 0.0426, 0.1353, 0.4278], ["Si", 0.8247, 0.5194, 0.0965], ["Ti", 0.5379, 0.6303, 0.4121], ["O", 0.5077, 0.2055, 0.0739], ["O", 0.8238, 0.5279, 0.5857], ["O", 0.3522, 0.279, 0.9867], ["O", 0.4951, 0.0588, 0.9362], ["Si", 0.8528, 0.9358, 0.6742], ["O", 0.0313, 0.1582, 0.7516], ["O", 0.5019, 0.2464, 0.2781], ["Si", 0.2346, 0.6847, 0.6886], ["Si", 0.8247, 0.9383, 0.9316], ["O", 0.6518, 0.3942, 0.6243], ["O", 0.6286, 0.7521, 0.451], ["O", 0.8684, 0.0656, 0.6367], ["O", 0.803, 0.9996, 0.2106], ["Si", 0.1302, 0.161, 0.8373], ["Si", 0.4482, 0.6885, 0.9594], ["O", 0.4762, 0.0718, 0.426], ["Si", 0.4325, 0.9323, 0.9209], ["Si", 0.948, 0.1778, 0.6523], ["O", 0.4437, 0.4025, 0.5699], ["O", 0.3173, 0.6822, 0.9412], ["O", 0.8286, 0.7032, 0.457], ["O", 0.6523, 0.5976, 0.6952], ["O", 0.781, 0.45, 0.7824], ["O", 0.9568, 0.8656, 0.2688], ["O", 0.9895, 0.6725, 0.5843], ["O", 0.9353, 0.4939, 0.0301], ["Si", 0.1749, 0.9394, 0.4374], ["Si", 0.8991, 0.6082, 0.5081], ["O", 0.8661, 0.8206, 0.9723], ["O", 0.0709, 0.9543, 0.1086], ["O", 0.5521, 0.0028, 0.1636], ["O", 0.2797, 0.605, 0.1643], ["O", 0.408, 0.9227, 0.7923], ["Si", 0.2297, 0.5824, 0.9059], ["O", 0.3022, 0.9356, 0.4641], ["Si", 0.324, 0.179, 0.6946], ["Si", 0.05, 0.7923, 0.6128], ["O", 0.1824, 0.3262, 0.1074], ["Si", 0.331, 0.3428, 0.5234], ["O", 0.8394, 0.2878, 0.9048], ["Si", 0.0265, 0.0552, 0.0389], ["O", 0.2298, 0.5841, 0.7745], ["O", 0.4231, 0.2213, 0.7747], ["O", 0.8867, 0.2872, 0.6917], ["O", 0.3381, 0.1405, 0.1753], ["Si", 0.4048, 0.5663, 0.1716], ["O", 0.7242, 0.1741, 0.084], ["O", 0.2728, 0.2807, 0.6278], ["Si", 0.8758, 0.3635, 0.7999], ["O", 0.9437, 0.0605, 0.3705], ["O", 0.4917, 0.8197, 0.9556], ["O", 0.4674, 0.6131, 0.2815], ["O", 0.3608, 0.2489, 0.4341], ["Ti", 0.4765, 0.2177, 0.9121], ["O", 0.7869, 0.9025, 0.3955], ["O", 0.5736, 0.2702, 0.4717], ["Si", 0.5669, 0.3926, 0.5261], ["O", 0.9515, 0.5334, 0.4124], ["O", 0.1579, 0.2844, 0.8897], ["Si", 0.9869, 0.5431, 0.9171], ["O", 0.0005, 0.2049, 0.5327], ["O", 0.4721, 0.6263, 0.0715], ["O", 0.5119, 0.6268, 0.8614], ["Ti", 0.2822, 0.5876, 0.4593], ["O", 0.5622, 0.7885, 0.7245], ["O", 0.9741, 0.3691, 0.2532], ["Si", 0.8144, 0.6996, 0.9373], ["O", 0.9113, 0.0317, 0.9791], ["O", 0.1319, 0.0571, 0.4785], ["O", 0.0783, 0.5561, 0.2374], ["O", 0.909, 0.6372, 0.8736]]}, "run_times": ["r²SCAN and HSE06 on the channel's crystal in our DFT code (8 atoms): 44 s on 16 vCPUs (Intel Xeon).", "melt, quench and vibrations of the glass with PET-MAD, 6 runs (120 atoms): 1,881 to 2,859 s each on 4 vCPUs (AMD EPYC).", "r²SCAN relaxation of the glass in our DFT code, 6 runs (120 atoms): 203 to 392 s each on 16 vCPUs (AMD EPYC).", "levels of the glass in our DFT code, once with HSE06 and twice with dielectric-dependent PBE0, 6 runs (120 atoms): 291 to 526 s each on 16 vCPUs (AMD EPYC, Intel Xeon).", "melt and quench of the insulator on the channel with PET-MAD, 10 runs (239 atoms): 652 to 1,787 s each on 16 vCPUs (AMD EPYC, Intel Xeon).", "r²SCAN relaxation of the stack in our DFT code, 10 runs (239 atoms): 245 to 941 s each on 16 vCPUs (AMD EPYC, Intel Xeon)."]}